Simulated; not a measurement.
{"formula": "YZrRu4", "space_group": "F-43m", "property": "electric field gradients and quadrupole couplings", "method": {"name": "r²SCAN", "program": "dft", "known_error": "In our tests on 74 crystals, 83 quadrupole couplings of various elements lay typically 10% from the measured ones, and within 25% four times in five, though small ones can be far off."}, "notes": ["The gradients are for atoms at rest. Vzz is the tensor's principal value of largest size. A coupling is the size of eQVzz/h, for the isotope's tabulated quadrupole moment Q (Stone, IAEA, INDC(NDS)-0833, 2021)."], "values": {"sites": {"Y": {"Vzz_1e21_V_per_m2": 0.0}, "Zr": {"Vzz_1e21_V_per_m2": 0.0}, "Ru": {"Vzz_1e21_V_per_m2": -2.91, "asymmetry": 0.0, "Vzz_axis": "along ⟨111⟩", "isotope": "101Ru", "quadrupole_coupling_size_MHz": 32.4, "highest_NQR_line_MHz": 9.71}}}, "structure": {"cell": {"a": 7.411}, "sites": [["Y", "4a", 0, 0, 0], ["Zr", "4c", 0.25, 0.25, 0.25], ["Ru", "16e", 0.6247, 0.6247, 0.6247]], "relaxed_in": "r²SCAN", "starting_structure": "a calculated one from the Alexandria database"}, "ground_state": {"method": "r²SCAN", "program": "dft", "energy_above_hull_meV_per_atom": 82, "magnetic_order": "none"}, "notes_on_the_results": {"notes": ["Among the atoms of Ru, Vzz lies along 4 different directions.", "By Löwdin's projections, Ru's d orbitals hold 7.30 electrons, and dxy + dx²−y² − (dxz + dyz)/2 − dz² is +0.22, with z along the axis of Vzz. These counts move charge from anions to cations, so they compare only between sites with like neighbours, and to about 0.03 electron. A positive imbalance makes Vzz more positive, but uneven p orbitals, which aren't counted, often outweigh it."]}, "run_times": {"this_property": ["r²SCAN single point with electric field gradients, 2 runs (6 atoms): 17 s (12×12×12 k-mesh) and 32 s (16×16×16 k-mesh) on 4 vCPUs (Intel Xeon).", "r²SCAN single point (6 atoms, 1,024 k-points): 12 s on 4 vCPUs (Intel Xeon).", "Together these used 4.1 vCPU-minutes."]}}